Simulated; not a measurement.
{"formula": "U2Se3S", "space_group": "C2/m", "property": "electric field gradients and quadrupole couplings", "method": {"name": "r²SCAN+rVV10", "program": "dft", "known_error": "In our tests on 74 crystals, none a known magnet or with a U, 83 quadrupole couplings lay typically 10% from the measured ones, but small ones can be far off, and in four salts with nearly degenerate d orbitals Fe's Mössbauer splittings were mostly 1.6 to 3 times too large."}, "notes": ["The gradients are for atoms at rest. Vzz is the tensor's principal value of largest size. A coupling is the size of eQVzz/h, for the isotope's tabulated quadrupole moment Q (Stone, IAEA, INDC(NDS)-0833, 2021). A site's number counts its element's sites in the structure's order.", "Spin–orbit coupling is left out, which can move the gradients at and beside U. In our tests it moved some heavy elements' by next to nothing, and Bi's in Bi₂Se₃ by over half.", "The gradients are those of the magnetic state, whose order, uneven filling of the orbitals or slight distortion can give a site a gradient or an asymmetry that the structure's symmetry forbids. Where it makes a site's atoms differ, the largest is given. An NQR line leaves out the hyperfine field of that order, which would split it.", "The remaining notes are on the crystal's structure and ground state.", "A partly filled 5f shell has several states in r²SCAN, and a calculation can end in one that is up to 0.1 eV per atom above the lowest, with another gap and another ranking of the magnetic orders.", "The ground state's moments on uranium are the spins alone, without the orbital moments that spin–orbit coupling brings. The real moments on uranium, and their order, may be quite different, or they may vanish.", "r²SCAN puts the filled 5f levels of uranium too high and the empty ones too low, so the real gap may be much wider than r²SCAN's.", "r²SCAN+rVV10 can choose the wrong magnetic order, or give one to a crystal that really has none."], "caution": "The crystal's structure or ground state is in some doubt; see the notes after the results.", "values": {"sites": {"U1": {"Vzz_1e21_V_per_m2": null}, "U2": {"Vzz_1e21_V_per_m2": null}, "Se1": {"Vzz_1e21_V_per_m2": 1.44, "asymmetry": 0.53}, "Se2": {"Vzz_1e21_V_per_m2": 1.76, "asymmetry": 0.48}, "Se3": {"Vzz_1e21_V_per_m2": 2.26, "asymmetry": 0.21}, "S": {"Vzz_1e21_V_per_m2": -1.18, "asymmetry": 0.25, "Vzz_axis": "towards a neighbouring U", "isotope": "33S", "quadrupole_coupling_size_MHz": 1.97, "highest_NQR_line_MHz": 0.996}}}, "structure": {"cell": {"a": 16.13, "b": 4.297, "c": 10.757, "beta": 116.65}, "sites": [["U", "4i", 0.1142, 0, 0.4273], ["U", "4i", 0.3584, 0, 0.1713], ["Se", "4i", 0.1614, 0, 0.0138], ["Se", "4i", 0.2793, 0, 0.3855], ["Se", "4i", 0.4499, 0, 0.769], ["S", "4i", 0.0738, 0, 0.6556]], "relaxed_in": "r²SCAN+rVV10", "starting_structure": "a calculated one from the Alexandria database"}, "ground_state": {"method": "r²SCAN+rVV10", "program": "dft", "energy_above_hull_meV_per_atom": 35, "magnetic_order": "antiferromagnetic"}, "notes_on_the_results": {"notes": ["In 10²¹ V/m², Vzz comes out as −6.82 (asymmetry 0.44) at U1 and +17.9 (asymmetry 0.16) at U2. That isn't given as a value, since the f shell may be partly filled, and this calculation can't be relied on for which of its orbitals are filled.", "By Löwdin's projections, S's p orbital along the axis of Vzz holds 1.50 electrons, and the two across it 1.49 each on average. These counts move charge from anions to cations, so they compare only between sites with like neighbours, and to about 0.03 electron. In our tests an imbalance of under 0.2 electron followed the gradient poorly.", "The remaining notes are on the crystal's structure and ground state.", "The ground state's band edges weren't searched for again with spin–orbit coupling, so its gap with that may be too wide."]}, "run_times": {"this_property": ["r²SCAN+rVV10 single point with electric field gradients (24 atoms, 144 k-points, spin-polarised): 5.7 min on 16 vCPUs (AMD EPYC).", "r²SCAN+rVV10 single point (24 atoms, 144 k-points, spin-polarised): 8.3 min on 16 vCPUs (AMD EPYC).", "Together these used 3.7 vCPU-hours."]}}